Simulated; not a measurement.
{"step": "SiHOC(CH3)(CHC(CH3)(O))* → acac* + SiH*", "abbreviations": {"acac": "acetylacetonate, C5H7O2"}, "face": "Mo(111)", "about": "Part of a network of reactions for the thermal atomic layer deposition of Mo on itself. The slab was cut from the crystal at rev-vdW-DF2's lattice (a = 3.149 Å), and is 9.7 Å thick, with its lowest 50% of atoms held. In rev-vdW-DF2 its surface energy is 8% above that of the lowest face that was tried, (110). In rev-vdW-DF2's tests of this slab with Cl, CO and an adatom, a finer k-mesh than the energies' moved an energy of adsorption by up to 0.03 eV (1.5%), a wider cell (where the site was the same) by 0.010 eV (0.6%), and more held layers by 0.06 eV (3.7%), where the percentages are of those energies' mean size.", "method": "Plane-wave PAW DFT in our DFT code. rev-vdW-DF2 made the structures and vibrations, from starts that learned potentials proposed, and r²SCAN+rVV10, optB88-vdW and RPBE are single points on those structures. optB88-vdW is close kin to rev-vdW-DF2, so their agreement shows little, and RPBE has no dispersion, so it binds large fragments too weakly. A star marks what is adsorbed. Each fragment is alone in its cell on a clean face, where a film that grows is crowded and rough. Energies are electronic, with no zero-point energy unless they say so. The slab is Mo84, with its lowest 42 atoms held, in a cell of 1.20 nm² by 27.5 Å, with a dipole correction. Its k-mesh is 2×2 shifted for structures and 3×3 shifted for energies, which are extrapolated from a Gaussian smearing of 0.2 eV. Each energy had a search for lower electronic states. rev-vdW-DF2's also tested for a magnet, and the other methods have spin only where it found one. Wavenumbers are with the slab held still, so by the reduced mass the stretch of a bond to one of its atoms is too low, by up to about half where that atom is much the lighter. Reactants and products are each at their lowest found, and apart, from runs that aren't among those timed here. Atoms count as bonded within 1.22 times the sum of their covalent radii plus 0.1 Å, and hollows of different stacking aren't told apart.", "search": "The learned potential PET-MAD began 18 scans and 40 guesses with the bonds half made, and refined the lowest, which it also tried at 24 other places. Another learned potential climbed from 32 copies of the lowest tops. A second search began from a low pose of SiHOC(CH3)(CHC(CH3)(O))* that DFT had relaxed. DFT tried 4 of the lowest paths, and a lower one may exist. Moves between sites and conformers are taken to be faster than the step. One calculator jumped between all these structures, which is the likely cause of any warning on its trajectory's energy.", "known_errors": ["Against 15 barriers of small molecules on Ru, Rh, Ir and NiAl, derived from measurements (three are those of functionals that match molecular beams, one of them RPBE), the mean absolute error was 0.41 eV (46% of the mean size) in rev-vdW-DF2, 0.50 (55%) in r²SCAN+rVV10, 0.35 (39%) in optB88-vdW and 0.16 (18%) in RPBE. On average rev-vdW-DF2 put the 7 from the gas 0.56 eV (77%) too low, the 5 splittings on the surface 0.29 eV (31%) too low and the 3 recombinations 0.28 eV (22%) too high. In rev-vdW-DF2, 29 differences between them of over 0.2 eV (0.87 on average) were 58% off, and 86% had the right sign. So rev-vdW-DF2 missed our pass mark (0.2 eV and 25%, with differences under 50% off and 85% right in sign). RPBE met it. Trends between faces are barely tested. No measured case had a halogen, a precursor or a large ligand, or was on Mo or a silicide.", "A random 162 steps were searched again on PET-MAD alone, about three times as hard and from another seed. In rev-vdW-DF2 its top was over 0.1 eV lower (about 14% of a typical barrier) in 24, and that much higher in 11. Only 10 of the lower ones were converged saddles that lead to the products, and those were at most 0.5 eV lower.", "As a test of the program alone, VASP made r²SCAN+rVV10 single points on the same structures for 1099 steps of smaller fragments without spin. Its barriers differed from our DFT code's by a mean 0.004 eV (0.6% of their mean size), and by at most 0.03."], "outcome": "On the lowest proposed path DFT found no saddle, and its start relaxed straight to the products. The top is no stationary point: DFT relaxed it with its reacting coordinates held where PET-MAD's path was highest, and with springs on any other bond within the adsorbate that was about to part.", "top_above_the_reactants_eV": {"r²SCAN+rVV10": 0.45, "optB88-vdW": 0.43, "RPBE": 0.35}, "reaction_energy_eV": {"rev-vdW-DF2": -0.53, "r²SCAN+rVV10": -0.63, "optB88-vdW": -0.52, "RPBE": -0.54, "range": "0.11 eV, 20% of their mean size (0.11 eV without RPBE)", "signs": "agree"}, "rates": {"about": "By transition-state theory, at kT/h over the highest in free energy of the top and the two sides, with no tunnelling, diffusion or count of equivalent paths. Where two fragments meet, a constant is per site, and is to be multiplied by both coverages. The adsorbate's atoms vibrate harmonically on a rigid slab, with imaginary modes and those under 50 cm⁻¹ raised to that, which understates the entropy of what is loosely bound.", "°C": [200, 300, 400], "forward": {"rev-vdW-DF2_zero_point_change_to_the_top_eV": -0.06, "rev-vdW-DF2_prefactor_over_the_top_at_300_°C_per_s": "7.9e+12", "log10_rate_constant_per_s": {"rev-vdW-DF2": [9.1, 9.8, 10.3], "r²SCAN+rVV10": [8.7, 9.5, 10.0], "optB88-vdW": [8.9, 9.6, 10.2], "RPBE": [9.7, 10.3, 10.7], "range": [1.0, 0.8, 0.7], "range_without_RPBE": [0.4, 0.3, 0.3]}}, "backward": {"rev-vdW-DF2_zero_point_change_to_the_top_eV": -0.02, "rev-vdW-DF2_prefactor_over_the_top_at_300_°C_per_s": "3.7e+12", "log10_rate_constant_per_s": {"rev-vdW-DF2": [2.7, 4.4, 5.6], "r²SCAN+rVV10": [1.2, 3.2, 4.6], "optB88-vdW": [2.7, 4.4, 5.7], "RPBE": [3.2, 4.9, 6.0], "range": [2.0, 1.7, 1.4], "range_without_RPBE": [1.5, 1.2, 1.1]}}}, "in_rev-vdW-DF2": {"apart": {"SiHOC(CH3)(CHC(CH3)(O))*": "C to 1 Mo (×3); O to 2 Mo; O to 1 Mo; Si to 7 Mo; H to 1 Mo", "acac*": "C to 2 Mo (×2); O to 2 Mo (×2); C to 1 Mo", "SiH*": "Si to 7 Mo; H to 1 Mo"}, "along_the_path": {"top": {"eV_against_the_top_on_the_structures_mesh": 0.0, "parting_O14–Si15_Å": 2.02, "bonded": "C to 2 Mo; O to 1 Mo (×2); C to 1 Mo (×2); Si to 7 Mo; H to 1 Mo"}, "after": {"eV_against_the_top_on_the_structures_mesh": -0.27, "parting_O14–Si15_Å": 2.73, "bonded": "C to 2 Mo (×2); O to 1 Mo (×2); C to 1 Mo; Si to 7 Mo; H to 1 Mo"}}, "at_the_top": {"bonds_to_the_slab_Å": {"C5–Mo(s)": [2.44, 2.5], "O6–Mo(s)": [1.95], "C7–Mo(s)": [2.33], "C9–Mo(s)": [2.22], "O14–Mo(s)": [2.12], "Si15–Mo(s)": [2.56, 2.62, 2.64, 2.72, 3.02, 3.04, 3.08], "H16–Mo(s)": [1.94]}, "own_bonds_Å": {"C1–C5": 1.52, "C5–O6": 1.39, "C5–C7": 1.48, "C7–C9": 1.43, "C9–C10": 1.49, "C9–O14": 1.41, "O14–Si15": 2.02, "Si15–H16": 1.66}, "bader_charge_e": -1.62, "bader_charges_e": {"C1": -0.01, "C5": 0.33, "O6": -1.03, "C7": -0.19, "C9": 0.34, "C10": 0.02, "O14": -1.15, "Si15": 0.54}, "work_function_eV": {"clean": 4.27, "with_it": 4.14}, "d_band_centre_of_the_bonded_atoms_when_clean_eV": -0.17, "largest_move_of_a_slab_atom_Å": 0.23, "wavenumbers_cm-1": "73 85 93 155 169 180 197 206 222 255 265 304 311 320 373 425 428 476 493 555 619 719 776 816 906 960 985 1000 1051 1097 1125 1182 1301 1308 1324 1344 1389 1400 1406 1427 1432 2776 2899 2911 2952 2967 2986 3002", "structure_Å": "C1 0.00 0.00 2.40; H2 1.02 -0.44 2.26; H3 -0.76 -0.69 2.00; H4 -0.13 0.07 3.49; C5 -0.12 1.38 1.76; O6 -1.35 1.96 2.04; C7 1.11 2.19 1.91; H8 2.01 1.57 2.05; C9 1.32 3.58 2.16; C10 0.35 4.57 2.69; H11 0.61 5.59 2.37; H12 -0.67 4.31 2.35; H13 0.34 4.55 3.79; O14 2.68 3.93 2.06; Si15 3.82 5.16 0.93; H16 3.13 6.48 1.66; Mo(s) 0.40 1.30 -0.62; Mo(s) -2.04 1.82 0.22; Mo(s) 2.14 3.28 0.12; Mo(s) 3.79 5.18 -1.63; Mo(s) 1.26 5.64 -0.73; Mo(s) 5.47 7.13 -0.69; Mo(s) 4.65 2.76 -0.71; Mo(s) 2.92 7.58 0.07; Mo(s) 6.24 4.71 0.05"}}, "run_times": ["a search for a fragment's poses with the learned potential PET-MAD (100 atoms): 1,046 s on 16 vCPUs (Intel Xeon).", "a search for a step's saddles with the learned potential PET-MAD, 2 runs (100 atoms): 1,433 to 1,729 s each on 16 vCPUs (AMD EPYC).", "rev-vdW-DF2 search for a saddle and its ends in our DFT code, with the learned potential PET-MAD choosing the steps, 3 runs (100 atoms): 181 to 2,462 s each on 16 vCPUs (AMD EPYC).", "rev-vdW-DF2 relaxation of a slab in our DFT code (84 atoms): 71 s on 16 vCPUs (Intel Xeon).", "rev-vdW-DF2 single point on a slab in our DFT code, with a search for lower electronic states, 3 runs (84 to 100 atoms): 73 to 699 s each on 16 vCPUs (AMD EPYC, Intel Xeon).", "r²SCAN+rVV10 single point on a slab in our DFT code, with a search for lower electronic states, 2 runs (84 to 100 atoms): 220 to 857 s each on 16 vCPUs (AMD EPYC, Intel Xeon).", "optB88-vdW single point on a slab in our DFT code, with a search for lower electronic states, 2 runs (84 to 100 atoms): 70 to 199 s each on 16 vCPUs (AMD EPYC, Intel Xeon).", "RPBE single point on a slab in our DFT code, with a search for lower electronic states, 2 runs (84 to 100 atoms): 71 to 80 s each on 16 vCPUs (AMD EPYC).", "searches for saddles and their ends with a learned potential, and not DFT (100 atoms): 28 s on one shared H100.", "rev-vdW-DF2 force constants of an adsorbate by finite differences in our DFT code, 3 runs (100 atoms): 786 to 1,761 s each on 16 vCPUs (AMD EPYC, Intel Xeon)."]}